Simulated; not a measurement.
{"formula": "Na3Nd2AcTe6", "space_group": "C2/m", "property": "effective masses", "method": {"name": "r²SCAN+rVV10 without spin–orbit coupling or phonons, as the bare bands' conductivity masses, averaged over each edge's carriers at 300 K", "program": "Our DFT code and BoltzTraP2 26.3.1", "known_error": "We have no test with 4f electrons in the core, and in our tests against HSE06 with spin–orbit coupling, r²SCAN's mean masses were 8% off for the electrons of 12 semiconductors and 13% off for the holes of nine, which were mostly too light."}, "notes": ["A carrier's mass is the harmonic mean over directions.", "The distance to the next band is the least at one k-point, among the states within 0.1 eV of the edge.", "Spin–orbit coupling on its heavy atoms can change the masses markedly.", "Real 4f levels, which are left out, can lie within the gap, and then take the place of a band edge.", "Coordinates of k are in the reciprocal axes of the conventional cell.", "The remaining notes are on the crystal's structure and ground state.", "Nd is calculated as trivalent, with its 4f electrons held in the core, so their moment and levels are left out. Its PAW file is pslibrary's, regenerated with an added f projector that was set by agreement with VASP.", "The gap in r²SCAN+rVV10 is typically 20 to 30% too narrow, by our tests.", "With spin–orbit coupling a gap in r²SCAN+rVV10 is usually too narrow, so it needn't be nearer the real one than the gap without.", "The ground state's values with spin–orbit coupling are our DFT code's without it, plus the changes that VASP finds in r²SCAN, since our DFT code can't add it with our PAW files that hold 4f electrons in the core."], "caution": "The crystal's structure or ground state is in some doubt; see the notes after the results.", "structure": {"cell": {"a": 7.96, "b": 13.792, "c": 7.896, "beta": 109.68}, "sites": [["Na", "2a", 0, 0, 0], ["Na", "4g", 0, 0.3359, 0], ["Nd", "4h", 0, 0.1671, 0.5], ["Ac", "2d", 0, 0.5, 0.5], ["Te", "4i", 0.2376, 0, 0.7467], ["Te", "8j", 0.2455, 0.1723, 0.2539]], "relaxed_in": "r²SCAN+rVV10", "starting_structure": "a calculated one from the Alexandria database"}, "values": {"electron_mass_mₑ": 0.46, "electron_masses_by_direction_mₑ": {"along b": 0.4, "at 4° from the normal to the bc plane": 0.44, "at 4° from c": 0.56}, "electron_density_of_states_mass_mₑ": 1.0, "effective_density_of_conduction_states_at_300_K_per_cm3": 2.5e+19, "conduction_bottom_at": "zone-boundary point k = (0, 1, 0)", "distance_to_the_next_conduction_band_eV": 0.4, "hole_mass_mₑ": 0.88, "hole_masses_by_direction_mₑ": {"normal to the ab plane": 0.5, "along a": 1.4, "along b": 1.4}, "hole_density_of_states_mass_mₑ": 2.4, "effective_density_of_valence_states_at_300_K_per_cm3": 9.2e+19, "valence_top_at": "near k = (0, 0.24, 0)", "distance_to_the_next_valence_band_eV": 0.0}, "ground_state": {"method": "r²SCAN+rVV10", "program": "our DFT code", "energy_above_hull_meV_per_atom": 4, "magnetic_order_without_4f_moments": "none"}, "notes_on_the_results": {"notes": ["The valence band comes within 0.02 eV of its top at Γ too.", "The remaining notes are on the crystal's structure and ground state.", "The ground state's band edges weren't searched for again with spin–orbit coupling, so its gap with that may be too wide."]}, "run_times": {"this_property": ["Our DFT code, r²SCAN+rVV10 single point with band energies, 6 runs (12 atoms, 3×3×3 k-mesh): from 9 s (bands at 46 k-points) to 1.9 min (bands at 320 k-points) on 16 vCPUs, summing to 5.4 min.", "Our DFT code, r²SCAN+rVV10 single point with band energies (12 atoms, 3×3×3 k-mesh, bands at 1 k-point): 34 s on 4 vCPUs (Intel Xeon).", "BoltzTraP2, band interpolation and Boltzmann transport (12 atoms, 6 bands, 808 irreducible k-points): 34 s on 4 vCPUs (AMD EPYC).", "Together these used 91 vCPU-minutes."]}}